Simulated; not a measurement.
{"formula": "Au2Bi3", "space_group": "P6_3/mmc", "property": "relaxed structure and formation energy", "method": {"name": "r²SCAN+rVV10", "program": "dft", "known_error": "On compounds with a large volume per atom in our tests, it missed measured formation enthalpies by 0.06 eV per atom and volumes by 1.7% on average. Its competing phases and elements may have used any of our builds. Put on one zero, their energies agreed within 0.13 meV per atom in nine of ten, but about one magnetic run in fifty ended in another state."}, "notes": ["A learned potential took the relaxation's first steps, and DFT finished it. No distortion of lower symmetry was looked for, except any that an order of spins or orbitals brings, so the crystal may be unstable against one.", "The values with spin–orbit coupling rest on a further run, with no atom moved. All the others leave it out. In our tests on four compounds of Pb, formation energies lay 0.12 eV per atom below measured enthalpies on average without the coupling, and 0.03 below with it.", "The hull is built from a list of measured and predicted phases of these elements, in the same method. Most of those were relaxed by a learned potential and then loosely by DFT, which in a few left the potential's cell as it was.", "In our tests the cohesive energies of 22 transition metals missed by 0.4 eV per atom on average, and a compound carries its elements' errors in proportion.", "Without spin–orbit coupling, which lowers free atoms of Tl, Pb, Bi and Po, the cohesive energy is too high.", "The states at the Fermi level are averaged over about 0.1 eV.", "A label such as Bi1 counts that element's sites, in the structure's order.", "The formation energy is relative to fcc Au and rhombohedral Bi."], "structure": {"cell": {"a": 4.815, "c": 13.44}, "sites": [["Au", "4f", "1/3", "2/3", 0.1453], ["Bi", "2b", 0, 0, 0.25], ["Bi", "4f", "1/3", "2/3", 0.5762]], "relaxed_in": "r²SCAN+rVV10", "before_relaxation": {"source": "a calculated one, made by putting other elements into a structure from the Materials Project or the Crystallography Open Database and relaxing it with the learned potential PET-OMat", "space_group": "P6_3/mmc", "cell": {"a": 4.776, "c": 14.203}, "sites": [["Au", "4f", "1/3", "2/3", 0.1471], ["Bi", "2b", 0, 0, 0.25], ["Bi", "4f", "1/3", "2/3", 0.5743]]}}, "values": {"formation_energy_eV_per_atom": 0.025, "energy_above_hull_meV_per_atom": 28, "cohesive_energy_eV_per_atom": 3.03, "band_gap_eV": 0.0, "states_at_fermi_level_per_eV_per_atom": 0.37, "unenhanced_sommerfeld_coefficient_mJ_per_K2_per_mol_of_atoms": 0.86, "density_g_per_cm3": 12.56, "volume_Å3_per_atom": 26.99, "magnetic_order": "none", "formation_energy_with_spin_orbit_eV_per_atom": 0.067, "band_gap_with_spin_orbit_eV": 0.0, "states_at_fermi_level_with_spin_orbit_per_eV_per_atom": 0.39, "dimensions_of_bonding": 3, "is_polar": false, "nearest_neighbours_Å": {"Au–Au": 2.81, "Au–Bi": 2.93}, "neighbours": {"Au": "1 Au at 2.81 Å and 7 Bi (3 at 2.93, 1 at 2.98 and 3 at 3.12 Å)", "Bi1": "6 Au at 3.12 Å and 6 Bi at 3.63 Å", "Bi2": "4 Au (3 at 2.93 and 1 at 2.98 Å) and 6 Bi (3 at 3.45 and 3 at 3.63 Å)"}, "lowest_mixture_of_other_formulas": [{"formula": "AuBi2", "space_group": "Pa-3", "share_of_atoms": 0.6, "formation_energy_eV_per_atom": -0.003, "structure_is_by_analogy": true}, {"formula": "AuBi", "space_group": "P6_3/mmc", "share_of_atoms": 0.4, "formation_energy_eV_per_atom": -0.004, "structure_is_from": "Alexandria"}], "energy_above_that_mixture_meV_per_atom": 28}, "notes_on_the_results": {"notes": ["Another structure of this formula, one from Alexandria in space group P2_1/m, lies 14 meV per atom above the crystal.", "No lower state came from starting with parallel spins."]}, "run_times": {"relaxation_and_ground_state": ["The learned potential PET-MAD, first guess at the structure, which DFT may not use (10 atoms): 12 s on 4 vCPUs (Intel Xeon).", "r²SCAN+rVV10 single point, 5 runs (10 atoms): from 6 s (192 k-points, spin-polarised, light settings) to 15 s (192 k-points, light settings) on 4 vCPUs, summing to 57 s.", "r²SCAN+rVV10 relaxation (10 atoms, 192 k-points, 6 steps): 15 s on 4 vCPUs (AMD EPYC).", "r²SCAN+rVV10 single point with band energies (10 atoms, 192 k-points, bands at 90 k-points): 22 s on 4 vCPUs (Intel Xeon 6975P-C).", "r²SCAN+rVV10 single point with density of states (10 atoms, 108 k-points, 864-point k-mesh for the density of states): 28 s on 4 vCPUs (Intel Xeon Platinum 8488C).", "r²SCAN+rVV10+SOC single point with density of states (10 atoms, 108 k-points, 864-point k-mesh for the density of states): 56 s on 4 vCPUs (AMD EPYC).", "Together these used 13 vCPU-minutes."]}}